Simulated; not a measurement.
{"formula": "Cs3BaSr2Cl9", "space_group": "P-3m1", "property": "Bader charges", "method": {"name": "r²SCAN+rVV10, with Bader's analysis of the density", "program": "our DFT code", "known_error": "In our tests on over 100 crystals, our DFT code's and VASP's mean charges of an element differed by 0.01 e in the median, and by about 0.3 e at most, in perchlorates, where our DFT code's match a calculation with all the electrons."}, "notes": ["A Bader charge is not an oxidation state: in a salt it's usually smaller, and in an alloy it also counts how the atoms share the space.", "Our own script averages the atoms' charges, and gives any maximum of the density on a bond between two like atoms of a non-metal or metalloid to those atoms.", "The remaining notes are on the crystal's structure and ground state.", "The gap of a halide in r²SCAN+rVV10 is typically 25 to 35% too narrow, by our tests."], "structure": {"cell": {"a": 7.981, "c": 10.267}, "sites": [["Cs", "1a", 0, 0, 0], ["Cs", "2d", "1/3", "2/3", 0.2846], ["Ba", "1b", 0, 0, 0.5], ["Sr", "2d", "1/3", "2/3", 0.8375], ["Cl", "3e", 0.5, 0, 0], ["Cl", "6i", 0.164, 0.836, 0.6883]], "relaxed_in": "r²SCAN+rVV10", "starting_structure": "a calculated one from the Alexandria database"}, "values": {"mean_charges_e": {"Cs": 0.9, "Ba": 1.6, "Sr": 1.61, "Cl": -0.83}, "mean_basin_volumes_Å3": {"Cs": 43.3, "Ba": 26.7, "Sr": 17.8, "Cl": 38.7}}, "ground_state": {"method": "r²SCAN+rVV10", "program": "our DFT code", "energy_above_hull_meV_per_atom": 68, "magnetic_order": "none"}, "notes_on_the_results": {"notes": ["The basins leave out 4% of the cell, where the density is under 0.001 electrons per bohr³."]}, "run_times": {"this_property": ["Our DFT code, r²SCAN+rVV10 single point with Bader charges (15 atoms, 100 k-points): 18 s on 16 vCPUs (Intel Xeon)."]}}